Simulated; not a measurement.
{"material": "Cmmm Nb₅B₆(010) on I4/mcm Ni₂B(101)", "family": "joints between two conductors", "design": {"substrate": "Ni2B", "film": "Nb5B6", "fit": 1}, "method": "One abrupt interface between two stoichiometric slabs in vacuum, at 0 K, with the film strained to the substrate. Indices are on the axes of each space group's standard setting. Each crystal was relaxed beforehand in r²SCAN+rVV10 in VASP. The learned potential PET-MAD ranked its faces and endings, and with D3 chose the arrangement, and but for magnetic metals and some other magnets set the film's thinning and inner displacements and each slab's far face, which DFT holds as they are. r²SCAN+rVV10 in our DFT code (PAW, 480 eV, dipole correction) relaxed up to 6 Å on each side of the interface, and the same atoms of each slab alone, for up to three pairs of endings. The values are those of the pair with the highest work of separation less the cost of its two cuts, which is the potential's less what the bare slabs gain in DFT.", "check_against_measurements": {"summary": "The works were compared with published values for 30 pairs. The 6 pairs of solid elements, whose values rest on estimated surface energies, were 0.27 J/m² off (root mean square), but the 24 of a metal on a carbide, nitride or boride, mostly measured as liquid drops and then raised by 28% (the median by which the solid metals' calculated surface energies exceed their liquids' measured surface tensions), were 1.3 J/m² too high on average, and their differences hardly beat predicting none (1.15 against 1.26 J/m²). The work functions of 41 faces, nearly all of elements, were 0.31 eV off, and 0.11 eV too low on average. Works between other compounds, and the distance, are unchecked. About a fifth of the library was added after this comparison: most of its magnets, ordered alloys and semimetals, every crystal of over 24 atoms, and those with Pr, Nd or a noble gas.", "properties": {"work of separation": {"bar": "missed, with an error in a change of 1.18 J/m², against a bar of 0.45 and 1.44 for predicting no change", "least_change_taken_as_resolved": "1.45 J/m²"}, "contact potential": {"bar": "missed, with an error in a change of 0.41 eV, against a bar of 0.30 and 0.82 for predicting no change", "least_change_taken_as_resolved": "0.45 eV"}}}, "warnings": ["Nothing tests how far the two crystals would react in time, or whether this interface could be grown. Other faces, endings or oxygen contents can give very different values."], "substrate": {"formula": "Ni2B", "space_group": "I4/mcm", "lattice_lengths_A": [4.922, 4.922, 4.195], "face": "(101)", "cells_in_the_ending": 1, "outer_planes_before_relaxing": "NiB, Ni at 0.5 Å, NiB at 1.7 Å, Ni at 2.1 Å", "on_the_relaxed_bare_face": "each element's outermost atom lies at a depth of 0.0 Å for Ni and 0.3 Å for B", "bare_work_function_eV": 4.99}, "film": {"formula": "Nb5B6", "space_group": "Cmmm", "lattice_lengths_A": [3.152, 22.757, 3.299], "face": "(010)", "cells_in_the_ending": 1, "outer_planes_before_relaxing": "Nb, B at 0.7 Å, B at 1.8 Å, Nb at 2.5 Å", "on_the_relaxed_bare_face": "each element's outermost atom lies at a depth of 0.0 Å for Nb and 0.7 Å for B", "note": "The lattice lengths are the unstrained crystal's, and the bare levels the strained film's.", "bare_work_function_eV": 3.98}, "fit": "6 cells of Nb₅B₆(010) on 4 of Ni₂B(101), with [100] along [10-1], in 63.7 Å² and 216 atoms; the film is strained by +2.6% and −0.5% in the plane and −0.3% along its normal", "values": {"work_of_separation_J_per_m2": 5.3, "shortest_distance_across_A": 2.26, "contact_potential_eV": -1.0}, "standard_errors": {"work_of_separation_J_per_m2": 0.07, "contact_potential_eV": 0.01, "shortest_distance_across_A": 0.01}, "definitions": {"work_of_separation_J_per_m2": "The energy to part the interface into two relaxed slabs, with the film still strained.", "shortest_distance_across_A": "The shortest distance between an atom of the substrate and one of the film.", "contact_potential_eV": "The film's work function less the substrate's, on the bare faces that join.", "standard_errors": "Rough allowances for tied endings, a field in a slab, charge in r²SCAN's bands or a semimetal's gap on the k-mesh. They aren't statistical, and leave out the method's own error."}, "search": ["the learned potential PET-MAD, with D3's dispersion, relaxed 32 placings of 2 pairs of endings, and has a work of separation of 5.33 J/m² for this one", "Ni₂B ends, before relaxing and in one cell of its face, in NiB, Ni at 0.5 Å, NiB at 1.7 Å, Ni at 2.1 Å", "Nb₅B₆ ends, before relaxing and in one cell of its face, in Nb, B at 0.7 Å, B at 1.8 Å, Nb at 2.5 Å"], "other_endings": ["in the same DFT with Nb₅B₆ ending in Nb, B at 0.7 Å, B at 1.7 Å, Nb at 2.6 Å, which ranks 0.14 J/m² behind: contact potential −1.01 eV and work of separation 5.15 J/m², with a bare work function of 3.97 eV for Nb₅B₆ and Nb–B nearest across (its joined cell's furthest atom, of Ni, moved 0.71 Å)", "another pair of endings ties with the first, in this ranking or in the potential's alone, so its values could have come first"], "bonding": "shortest distance across 2.26 Å (Nb–B, the film's atom first); contacts within 1.17 times their covalent radii and 0.7 Å of both atoms' shortest: Nb–B 7.9 per nm² at 2.26–2.74 Å, B–Ni 4.7 per nm² at 2.37–2.40 Å, Nb–Ni 34.6 per nm² at 2.43–3.13 Å", "structure": {"cell_A": [[5.146, 3.917, 0.0], [-5.962, 7.834, 0.0], [0.0, 0.0, 46.08]], "symbols": "Ni B Ni Ni B Ni Ni B Ni Ni B Ni Ni B Ni Ni B Ni Ni B Ni Ni B Ni Ni B Ni Ni B Ni Ni B Ni Ni B Ni Ni B Ni Ni B Ni Ni B Ni Ni B Ni Ni B Ni Ni B Ni Ni B Ni Ni B Ni Ni B Ni Ni B Ni Ni B Ni Ni B Ni Ni B Ni Ni B Ni Ni B Ni Ni B Ni Nb B B Nb B B Nb Nb B B Nb Nb B B Nb B B Nb Nb B B Nb Nb B B Nb B B Nb Nb B B Nb Nb B B Nb B B Nb Nb B B Nb Nb B B Nb B B Nb Nb B B Nb Nb B B Nb B B Nb Nb B B Nb Nb B B Nb B B Nb Nb B B Nb Nb B B Nb B B Nb Nb B B Nb Nb B B Nb B B Nb Nb B B Nb Nb B B Nb B B Nb Nb B B Nb Nb B B Nb B B Nb Nb B B Nb Nb B B Nb B B Nb Nb B B Nb", "substrate_atoms": 84, "positions_from_the_learned_potential_A": [[-0.99, 7.47, 6.81], [-1.08, 5.38, 7.06], [0.99, 5.82, 7.21], [-0.13, 4.02, 8.28], [-2.17, 4.55, 8.55], [-1.13, 6.35, 8.88], [0.87, 5.8, 9.93], [1.9, 7.63, 10.16], [-1.21, 4.21, 10.43], [-1.22, 6.3, 11.51], [0.81, 6.8, 11.77], [0.75, 4.71, 12.03], [-1.3, 4.15, 13.05], [-0.3, 5.98, 13.37], [1.77, 6.5, 13.58], [0.72, 4.63, 14.56], [-1.39, 5.17, 14.89], [-0.39, 6.95, 15.22], [1.69, 6.47, 16.17], [-2.43, 4.42, 16.27], [-0.38, 4.69, 16.58], [-5.06, 7.47, 6.81], [0.0, 9.29, 7.06], [-3.07, 5.82, 7.21], [0.96, 7.93, 8.28], [-1.09, 8.46, 8.55], [-0.05, 10.27, 8.88], [-3.19, 5.8, 9.93], [-2.17, 7.63, 10.16], [-0.13, 8.13, 10.43], [-0.14, 10.21, 11.51], [-3.26, 6.8, 11.77], [-3.31, 4.71, 12.03], [-0.23, 8.07, 13.1], [-4.36, 5.99, 13.4], [-2.33, 6.5, 13.62], [-3.45, 4.65, 14.64], [-0.29, 9.08, 15.03], [-4.31, 6.9, 15.4], [-2.03, 6.43, 16.96], [-1.35, 8.38, 16.37], [0.68, 8.56, 16.91], [1.99, 3.55, 6.81], [1.9, 1.46, 7.06], [-1.99, 9.74, 7.21], [-3.11, 7.93, 8.28], [0.81, 0.63, 8.55], [1.85, 2.43, 8.88], [-2.11, 9.72, 9.93], [4.88, 3.71, 10.16], [-4.2, 8.13, 10.43], [1.76, 2.38, 11.51], [3.79, 2.88, 11.77], [-2.23, 8.62, 12.03], [-4.29, 8.04, 13.17], [-3.26, 9.89, 13.41], [-1.21, 10.39, 13.65], [-2.35, 8.57, 14.71], [-4.33, 9.05, 15.04], [2.78, 3.06, 15.34], [-1.19, 10.51, 16.92], [-5.34, 8.28, 16.45], [-3.42, 8.81, 16.98], [-2.07, 3.55, 6.81], [2.98, 5.38, 7.06], [-0.09, 1.91, 7.21], [3.94, 4.02, 8.28], [1.9, 4.55, 8.55], [2.94, 6.35, 8.88], [-0.21, 1.89, 9.93], [0.81, 3.71, 10.16], [2.85, 4.21, 10.43], [2.84, 6.3, 11.51], [-0.27, 2.88, 11.77], [-0.33, 0.79, 12.03], [2.77, 4.11, 13.11], [-1.36, 2.04, 13.34], [0.7, 2.52, 13.64], [-0.42, 0.7, 14.75], [2.7, 5.14, 14.92], [-1.37, 3.02, 15.13], [0.65, 2.51, 16.34], [1.61, 4.41, 16.42], [3.5, 5.08, 16.86], [-1.69, 6.19, 39.27], [-1.98, 3.9, 38.58], [-0.69, 4.88, 37.63], [-2.97, 5.21, 36.74], [-0.69, 4.89, 35.84], [0.59, 5.87, 34.89], [-1.68, 6.19, 34.16], [-1.98, 3.91, 32.34], [-1.68, 6.19, 31.6], [-0.4, 7.17, 30.55], [-0.69, 4.89, 29.82], [-2.97, 5.21, 28.0], [-0.69, 4.89, 27.27], [-1.98, 3.91, 26.3], [-1.68, 6.19, 25.4], [0.6, 5.87, 24.51], [-0.69, 4.89, 23.54], [-2.97, 5.21, 22.82], [-0.69, 4.89, 20.97], [-2.98, 5.22, 20.19], [-1.71, 6.19, 19.22], [-2.0, 3.87, 18.41], [0.3, 3.58, 39.27], [0.01, 1.29, 38.58], [1.3, 2.27, 37.63], [-0.98, 2.6, 36.74], [1.29, 2.27, 35.84], [2.58, 3.25, 34.89], [0.3, 3.58, 34.16], [0.01, 1.3, 32.34], [0.3, 3.58, 31.6], [1.59, 4.56, 30.55], [1.3, 2.28, 29.82], [-0.98, 2.6, 28.0], [1.3, 2.28, 27.27], [0.01, 1.3, 26.3], [0.3, 3.58, 25.4], [2.58, 3.26, 24.51], [1.3, 2.28, 23.54], [-0.99, 2.6, 22.82], [1.3, 2.29, 21.01], [-0.98, 2.6, 20.22], [0.3, 3.58, 19.31], [0.1, 1.28, 18.56], [-3.67, 8.8, 39.27], [-3.97, 6.51, 38.58], [-2.68, 7.5, 37.63], [-4.96, 7.82, 36.74], [-2.68, 7.5, 35.84], [-1.39, 8.48, 34.89], [-3.67, 8.8, 34.16], [-3.96, 6.52, 32.34], [-3.67, 8.81, 31.6], [-2.38, 9.78, 30.55], [-2.68, 7.5, 29.82], [-4.96, 7.82, 28.0], [-2.68, 7.5, 27.27], [-3.96, 6.52, 26.3], [-3.67, 8.8, 25.4], [-1.39, 8.48, 24.51], [-2.68, 7.5, 23.54], [-4.96, 7.83, 22.83], [-2.68, 7.48, 21.0], [-4.95, 7.81, 20.3], [-3.64, 8.81, 19.3], [-4.04, 6.6, 18.46], [0.89, 8.15, 39.27], [0.59, 5.86, 38.58], [1.88, 6.84, 37.63], [-0.4, 7.17, 36.74], [1.88, 6.84, 35.84], [-1.98, 3.91, 34.89], [0.89, 8.15, 34.16], [0.6, 5.87, 32.34], [0.89, 8.15, 31.6], [-2.97, 5.21, 30.55], [1.88, 6.85, 29.82], [-0.4, 7.17, 28.0], [1.88, 6.85, 27.27], [0.6, 5.87, 26.3], [0.89, 8.15, 25.4], [-1.98, 3.91, 24.51], [1.88, 6.85, 23.54], [-0.39, 7.17, 22.82], [1.89, 6.84, 20.96], [-0.39, 7.15, 20.25], [0.89, 8.18, 19.23], [0.61, 5.89, 18.44], [2.87, 5.54, 39.27], [2.58, 3.25, 38.58], [3.87, 4.23, 37.63], [1.59, 4.56, 36.74], [3.87, 4.23, 35.84], [0.01, 1.3, 34.89], [2.88, 5.54, 34.16], [2.58, 3.25, 32.34], [2.88, 5.54, 31.6], [-0.98, 2.6, 30.55], [3.87, 4.23, 29.82], [1.59, 4.56, 28.0], [3.87, 4.23, 27.27], [2.58, 3.25, 26.3], [2.88, 5.54, 25.4], [0.01, 1.3, 24.51], [3.87, 4.23, 23.54], [1.59, 4.57, 22.82], [3.86, 4.24, 20.99], [1.59, 4.55, 20.19], [2.91, 5.51, 19.22], [2.54, 3.23, 18.4], [-1.1, 10.76, 39.27], [-1.39, 8.47, 38.58], [-0.11, 9.45, 37.63], [-2.39, 9.78, 36.74], [-0.11, 9.46, 35.84], [-3.97, 6.52, 34.89], [-1.1, 10.76, 34.16], [-1.39, 8.48, 32.34], [-1.1, 10.76, 31.6], [-4.96, 7.82, 30.55], [-0.11, 9.46, 29.82], [-2.38, 9.78, 28.0], [-0.1, 9.46, 27.27], [-1.39, 8.48, 26.3], [-1.1, 10.76, 25.4], [-3.96, 6.52, 24.51], [-0.11, 9.46, 23.54], [-2.38, 9.78, 22.83], [-0.1, 9.45, 21.0], [-2.4, 9.81, 20.28], [-1.13, 10.76, 19.29], [-1.39, 8.47, 18.6]], "relaxed_positions_A": [[-0.99, 7.47, 6.81], [-1.08, 5.38, 7.06], [0.99, 5.82, 7.21], [-0.13, 4.02, 8.28], [-2.17, 4.55, 8.55], [-1.13, 6.35, 8.88], [0.87, 5.8, 9.93], [1.9, 7.63, 10.16], [-1.21, 4.21, 10.43], [-1.22, 6.3, 11.51], [0.81, 6.8, 11.77], [0.75, 4.71, 12.03], [-1.3, 4.15, 13.07], [-0.29, 5.99, 13.35], [1.76, 6.5, 13.59], [0.7, 4.64, 14.58], [-1.4, 5.17, 14.92], [-0.39, 6.95, 15.23], [1.69, 6.46, 16.21], [-2.43, 4.39, 16.28], [-0.38, 4.68, 16.6], [-5.06, 7.47, 6.81], [0.0, 9.29, 7.06], [-3.07, 5.82, 7.21], [0.96, 7.93, 8.28], [-1.09, 8.46, 8.55], [-0.05, 10.27, 8.88], [-3.19, 5.8, 9.93], [-2.17, 7.63, 10.16], [-0.13, 8.13, 10.43], [-0.14, 10.21, 11.51], [-3.26, 6.8, 11.77], [-3.31, 4.71, 12.03], [-0.22, 8.08, 13.11], [-4.35, 6.0, 13.38], [-2.32, 6.49, 13.62], [-3.45, 4.66, 14.66], [-0.3, 9.09, 15.04], [-4.32, 6.9, 15.4], [-2.08, 6.42, 16.92], [-1.36, 8.37, 16.37], [0.68, 8.57, 16.92], [1.99, 3.55, 6.81], [1.9, 1.46, 7.06], [-1.99, 9.74, 7.21], [-3.11, 7.93, 8.28], [0.81, 0.63, 8.55], [1.85, 2.43, 8.88], [-2.11, 9.72, 9.93], [4.88, 3.71, 10.16], [-4.2, 8.13, 10.43], [1.76, 2.38, 11.51], [3.79, 2.88, 11.77], [-2.23, 8.62, 12.03], [-4.29, 8.05, 13.17], [-3.25, 9.9, 13.4], [-1.2, 10.39, 13.66], [-2.34, 8.57, 14.71], [-4.34, 9.06, 15.04], [2.77, 3.05, 15.34], [-1.19, 10.48, 16.9], [-5.36, 8.28, 16.44], [-3.41, 8.79, 16.97], [-2.07, 3.55, 6.81], [2.98, 5.38, 7.06], [-0.09, 1.91, 7.21], [3.94, 4.02, 8.28], [1.9, 4.55, 8.55], [2.94, 6.35, 8.88], [-0.21, 1.89, 9.93], [0.81, 3.71, 10.16], [2.85, 4.21, 10.43], [2.84, 6.3, 11.51], [-0.27, 2.88, 11.77], [-0.33, 0.79, 12.03], [2.77, 4.12, 13.13], [-1.35, 2.04, 13.34], [0.69, 2.53, 13.64], [-0.41, 0.7, 14.73], [2.7, 5.14, 14.92], [-1.37, 3.02, 15.14], [0.66, 2.52, 16.36], [1.62, 4.4, 16.43], [3.54, 5.04, 16.82], [-1.69, 6.19, 39.33], [-1.99, 3.91, 38.64], [-0.7, 4.89, 37.69], [-2.98, 5.21, 36.81], [-0.7, 4.89, 35.91], [0.59, 5.87, 34.95], [-1.69, 6.2, 34.22], [-1.98, 3.91, 32.4], [-1.69, 6.2, 31.67], [-0.4, 7.17, 30.62], [-0.7, 4.89, 29.88], [-2.98, 5.22, 28.06], [-0.7, 4.89, 27.33], [-1.98, 3.91, 26.37], [-1.69, 6.19, 25.47], [0.59, 5.87, 24.57], [-0.7, 4.89, 23.61], [-2.98, 5.21, 22.89], [-0.7, 4.89, 21.03], [-2.99, 5.23, 20.25], [-1.71, 6.19, 19.28], [-1.99, 3.9, 18.45], [0.3, 3.58, 39.33], [0.0, 1.29, 38.64], [1.29, 2.28, 37.69], [-0.99, 2.6, 36.81], [1.29, 2.28, 35.91], [2.58, 3.26, 34.95], [0.3, 3.58, 34.22], [0.0, 1.3, 32.4], [0.3, 3.58, 31.67], [1.58, 4.56, 30.62], [1.29, 2.28, 29.88], [-0.99, 2.6, 28.06], [1.29, 2.28, 27.33], [0.0, 1.3, 26.37], [0.3, 3.58, 25.47], [2.58, 3.26, 24.57], [1.29, 2.28, 23.61], [-0.99, 2.6, 22.89], [1.29, 2.29, 21.06], [-0.98, 2.6, 20.26], [0.29, 3.58, 19.35], [0.09, 1.26, 18.58], [-3.68, 8.8, 39.33], [-3.97, 6.52, 38.64], [-2.69, 7.5, 37.69], [-4.97, 7.82, 36.81], [-2.69, 7.5, 35.91], [-1.4, 8.48, 34.95], [-3.68, 8.81, 34.22], [-3.97, 6.52, 32.4], [-3.68, 8.81, 31.67], [-2.39, 9.79, 30.62], [-2.68, 7.5, 29.88], [-4.96, 7.83, 28.06], [-2.68, 7.5, 27.33], [-3.97, 6.52, 26.37], [-3.68, 8.81, 25.47], [-1.4, 8.48, 24.57], [-2.68, 7.5, 23.61], [-4.97, 7.83, 22.9], [-2.69, 7.49, 21.06], [-4.96, 7.82, 20.36], [-3.65, 8.82, 19.34], [-4.05, 6.61, 18.5], [0.88, 8.15, 39.33], [0.59, 5.86, 38.64], [1.88, 6.85, 37.69], [-0.41, 7.17, 36.81], [1.87, 6.85, 35.91], [-1.98, 3.91, 34.95], [0.88, 8.15, 34.22], [0.59, 5.87, 32.4], [0.88, 8.15, 31.67], [-2.98, 5.22, 30.62], [1.88, 6.85, 29.88], [-0.4, 7.17, 28.06], [1.88, 6.85, 27.33], [0.59, 5.87, 26.37], [0.88, 8.15, 25.47], [-1.98, 3.91, 24.57], [1.88, 6.85, 23.61], [-0.4, 7.17, 22.89], [1.88, 6.84, 21.02], [-0.4, 7.16, 20.32], [0.89, 8.18, 19.27], [0.59, 5.91, 18.47], [2.87, 5.54, 39.33], [2.58, 3.25, 38.64], [3.86, 4.23, 37.69], [1.58, 4.56, 36.81], [3.86, 4.24, 35.91], [0.0, 1.3, 34.95], [2.87, 5.54, 34.22], [2.58, 3.26, 32.4], [2.87, 5.54, 31.67], [-0.99, 2.6, 30.62], [3.86, 4.24, 29.88], [1.58, 4.56, 28.06], [3.86, 4.24, 27.33], [2.58, 3.26, 26.37], [2.87, 5.54, 25.47], [0.0, 1.3, 24.57], [3.86, 4.24, 23.61], [1.58, 4.57, 22.89], [3.85, 4.24, 21.05], [1.59, 4.56, 20.22], [2.9, 5.53, 19.27], [2.55, 3.23, 18.43], [-1.11, 10.76, 39.33], [-1.4, 8.48, 38.64], [-0.11, 9.46, 37.69], [-2.39, 9.78, 36.81], [-0.11, 9.46, 35.91], [-3.97, 6.52, 34.95], [-1.11, 10.76, 34.22], [-1.4, 8.48, 32.4], [-1.1, 10.77, 31.67], [-4.96, 7.83, 30.62], [-0.11, 9.46, 29.88], [-2.39, 9.79, 28.06], [-0.11, 9.46, 27.33], [-1.4, 8.48, 26.37], [-1.1, 10.76, 25.47], [-3.97, 6.52, 24.57], [-0.11, 9.46, 23.61], [-2.39, 9.78, 22.89], [-0.11, 9.46, 21.06], [-2.41, 9.81, 20.32], [-1.14, 10.76, 19.34], [-1.39, 8.47, 18.63]], "largest_force_eV_per_A": 0.017}, "run_times": ["structure search with the learned potential PET-MAD and D3 (216 atoms): 387 s on 16 vCPUs (AMD EPYC).", "r²SCAN+rVV10 relaxation of a slab in our DFT code, 5 runs (84 to 216 atoms): 88 to 1,043 s each on 16 vCPUs (AMD EPYC, Intel Xeon).", "r²SCAN+rVV10 single point of a slab in our DFT code, 2 runs (216 atoms): 300 to 511 s each on 60 vCPUs (AMD EPYC).", "r²SCAN+rVV10 single point of a slab in our DFT code, 3 runs (84 to 132 atoms): 147 to 208 s each on 16 vCPUs (AMD EPYC)."]}